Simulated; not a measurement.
{"formula": "Ba2PuO5(OH)", "space_group": "P1", "property": "relaxed structure and formation energy", "method": {"name": "r²SCAN", "program": "dft", "known_error": "On compounds of Pa to Cm in our tests, with or without rVV10, it missed over 50 measured formation enthalpies by 0.07 to 0.08 eV per atom and 147 volumes by 2.2% on average."}, "notes": ["A learned potential took the relaxation's first steps, and DFT finished it. No distortion of lower symmetry was looked for, except any that an order of spins or orbitals brings, so the crystal may be unstable against one.", "The values with spin–orbit coupling rest on a further run, with no atom moved and the spins started along c. All the others leave it out. With Pa to Cm we haven't tested the coupling's effect on the formation energy against measurement, and it can differ much between functionals and between programs.", "The hull is built from a list of measured and predicted phases of these elements, in the same method. Most of those were relaxed by a learned potential and then loosely by DFT, which in a few left the potential's cell as it was.", "In our tests the cohesive energies of Th to Cm missed by up to 1 eV per atom.", "The density takes Pu's mass number as 244.", "A label such as Ba1 counts that element's sites, in the structure's order.", "The formation energy is relative to bcc Ba, distorted δ-Pu (not its usual form, antiferromagnetic in r²SCAN, unlike the real metal), O₂ molecules and H₂ molecules.", "Our list of phases has no other structure of this formula, so none was compared.", "A partly filled 5f shell has several states in r²SCAN, and a calculation can end in one that is up to 0.1 eV per atom above the lowest, with another gap and another ranking of the magnetic orders.", "The moments on plutonium are the spins alone, without the orbital moment, which opposes the spin and is usually as large or larger. The real moments on plutonium, and their order, may be quite different, or they may vanish.", "Plutonium has no stable isotope, so this crystal is radioactive.", "With spin–orbit coupling a gap in r²SCAN is usually too narrow, so it needn't be nearer the real one than the gap without.", "r²SCAN can choose the wrong magnetic order, or give one to a crystal that really has none."], "caution": "Some of these results are doubtful; see the notes after them.", "structure": {"cell": {"a": 5.684, "b": 5.945, "c": 6.333, "alpha": 92, "beta": 118.4, "gamma": 116.12}, "sites": [["Ba", "1a", 0, 0, 0], ["Ba", "1a", -0.0027, 0.5401, 0.4775], ["Pu", "1a", 0.4974, 0.2686, 0.7345], ["O", "1a", 0.0124, 0.5298, 0.0658], ["O", "1a", 0.0517, 0.0446, 0.4342], ["O", "1a", 0.3892, 0.4237, 0.9218], ["O", "1a", 0.4319, 0.9847, 0.8873], ["O", "1a", 0.5698, 0.5543, 0.5875], ["O", "1a", 0.6281, 0.1283, 0.5676], ["H", "1a", 0.1903, 0.5656, 0.056]], "relaxed_in": "r²SCAN", "before_relaxation": {"source": "a calculated one from the Alexandria database", "space_group": "P1", "cell": {"a": 5.7, "b": 6.059, "c": 6.437, "alpha": 92.68, "beta": 116.03, "gamma": 115.49}, "sites": [["Ba", "1a", 0, 0, 0], ["Ba", "1a", 0.0307, 0.5607, 0.4966], ["Pu", "1a", 0.5117, 0.278, 0.7431], ["O", "1a", 0.0032, 0.5296, 0.0703], ["O", "1a", 0.0953, 0.0603, 0.4444], ["O", "1a", 0.3715, 0.4184, 0.9132], ["O", "1a", 0.4346, 0.9896, 0.8865], ["O", "1a", 0.5969, 0.5691, 0.6066], ["O", "1a", 0.6791, 0.1555, 0.598], ["H", "1a", 0.1678, 0.5484, 0.0444]]}}, "values": {"formation_energy_eV_per_atom": -2.587, "energy_above_hull_meV_per_atom": 25, "cohesive_energy_eV_per_atom": 5.26, "band_gap_eV": 1.93, "gap_is_direct": false, "least_direct_gap_eV": 2.05, "density_g_per_cm3": 6.36, "volume_Å3_per_atom": 16.07, "magnetic_order": "ferromagnetic", "kind_of_order_is_decided_in_this_method": false, "net_moment_μB_per_formula_unit": 1.0, "formation_energy_with_spin_orbit_eV_per_atom": -2.649, "band_gap_with_spin_orbit_eV": 1.51, "dimensions_of_bonding": 3, "is_polar": true, "nearest_neighbours_Å": {"O–H": 0.97, "Pu–O": 1.9, "Ba–O": 2.61}, "neighbours": {"Ba1": "10 O at 2.61 to 3.44 Å [2 more O at 3.67 to 3.74 Å]", "Ba2": "9 O at 2.65 to 3.31 Å [1 more O at 3.51 Å]", "Pu": "6 O (5 at 1.90 to 2.02 and 1 at 2.30 Å) [PuO₆ octahedron, uneven bonds, angles 87 to 94°]", "O1": "1 H at 0.97 Å, 1 Pu at 2.30 Å and 3 Ba (1 at 2.65, 1 at 2.87 and 1 at 3.13 Å)", "O2 and O3": "1 Pu at 1.94 to 2.02 Å and 3 Ba at 2.61 to 3.31 Å", "O4 and O5": "1 Pu at 1.94 to 1.96 Å and 3 Ba at 2.74 to 2.95 Å", "O6": "1 Pu at 1.90 Å and 3 Ba (1 at 2.73, 1 at 2.93 and 1 at 3.38 Å)", "H": "1 O at 0.97 Å, facing 1 O at 2.10 Å (O–H···O 148°)"}, "shortest_distances_of_other_pairs_Å": {"Ba–Pu": 3.63}, "lowest_mixture_of_other_formulas": [{"formula": "BaPuO4", "space_group": "Pbcm", "share_of_atoms": 0.6, "formation_energy_eV_per_atom": -3.025, "structure_is_by_analogy": true}, {"formula": "Ba(OH)2", "space_group": "P2_1/c", "share_of_atoms": 0.25, "formation_energy_eV_per_atom": -1.939, "structure_is_from": "the Materials Project"}, {"formula": "BaO2", "space_group": "I4/mmm", "share_of_atoms": 0.15, "formation_energy_eV_per_atom": -2.087, "structure_is_from": "the Materials Project"}], "energy_above_that_mixture_meV_per_atom": 25}, "notes_on_the_results": {"notes": ["Another state ties with parallel spins, which are shown by convention.", "The lowest orders that were compared lie within 1 meV per magnetic atom of each other, so in this method the crystal would order only below about 10 K, if at all, unless other pairs of spins couple more strongly.", "Through its 10 O, Ba1 shares faces with 2 Ba and 2 Pu, edges with 4 Ba and 2 Pu, and corners with 8 Ba. Through its 9 O, Ba2 shares faces with 2 Ba and 1 Pu, edges with 4 Ba and 3 Pu, and corners with 6 Ba. Through its 6 O, Pu shares faces with 3 Ba, and edges with 5 Ba.", "The magnetic order is undecided, since the lowest states are too close to rank with confidence.", "The gap depends on the order: in r²SCAN and on the same k-points, another state, with opposed spins and no net moment, has a gap that is 0.09 eV wider.", "The band gap runs from the top of the valence bands at the zone-boundary point k = (0.5, −0.5, 0) in the minority spin to the bottom of the conduction bands at the zone-boundary point k = (−0.5, 0.5, 0.5) in the other. The least direct gap within one spin lies at the zone-boundary point k = (0.5, −0.5, 0). r²SCAN puts the filled 5f levels of plutonium too high and the empty ones too low, so the real gap may be much wider than r²SCAN's, as it was by 1.5 to 2 eV in our tests of three dioxides. Here k is in the reciprocal axes of the conventional cell."]}, "run_times": {"relaxation_and_ground_state": ["The learned potential PET-OMat, first guess at the structure, which DFT may not use (10 atoms): 12 s on 4 vCPUs (AMD EPYC).", "r²SCAN single point, 7 runs (10 atoms): from 18 s (60 k-points, light settings) to 58 s (60 k-points, spin-polarised) on 4 vCPUs (Intel Xeon), summing to 4.3 min.", "r²SCAN single point, 18 runs (spin-polarised): from 11 s (20 atoms, 30 k-points, light settings) to 1.8 min (20 atoms, 126 k-points) on 16 vCPUs, summing to 12 min.", "r²SCAN relaxation, 2 runs (10 atoms, 60 k-points, spin-polarised): 26 s (2 steps) and 1.7 min (14 steps) on 16 vCPUs (Intel Xeon).", "r²SCAN single point with band energies, 2 runs (10 atoms, 252 k-points, spin-polarised): 66 s (bands at 45 k-points) and 90 s (bands at 246 k-points) on 16 vCPUs (Intel Xeon).", "r²SCAN single point with band energies (10 atoms, 48 k-points, bands at 16 k-points, spin-polarised): 70 s on 4 vCPUs (Intel Xeon).", "r²SCAN+SOC single point with band energies, 2 runs (10 atoms, 48 k-points): 55 s (bands at 16 k-points) and 4.4 min (with a search for the band edges over many further k-points) on 16 vCPUs (Intel Xeon).", "Together these used 6.4 vCPU-hours."]}}